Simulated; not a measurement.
{"formula": "AgCuO2", "space_group": "P2_1/c", "property": "effective masses", "method": {"name": "r²SCAN without spin–orbit coupling or phonons, as the bare bands' conductivity masses, averaged over each edge's carriers at 300 K", "program": "The DFT code and BoltzTraP2 26.3.1", "known_error": "Our tests don't cover masses that fail their checks, or that are from a gap under 0.1 eV."}, "notes": ["Carrier masses, by BoltzTraP2 on the DFT code's bands in r²SCAN without spin–orbit coupling, whose gap is 0.05 eV. They are averaged over the carriers in all of a band edge's valleys at 300 K, with one relaxation time. Below, k is in the reciprocal axes of the conventional cell. The figures in these notes are only a guide, and aren't given as values.", "The remaining notes are on the crystal's structure and ground state.", "A real form can lie above another if it is made at high pressure or temperature. DFT can also misrank two forms, as r²SCAN puts rutile above anatase, and hcp Co above bcc.", "r²SCAN binds monovalent Cu in oxides too weakly against divalent Cu and the metal, by about 0.1 eV for each Cu atom in our test against measurement. So it makes Cu₂O unstable against CuO and Cu, though the real one is stable."], "caution": "Some of these results are doubtful; see the notes after them.", "structure": {"cell": {"a": 5.833, "b": 3.278, "c": 5.1, "beta": 108.34}, "sites": [["Ag", "2a", 0, 0, 0], ["Cu", "2d", 0.5, 0, 0.5], ["O", "4e", 0.3172, 0.1624, 0.7207]], "relaxed_in": "r²SCAN", "starting_structure": "a calculated one from the Alexandria database"}, "values": {"electron_mass_mₑ": null, "hole_mass_mₑ": null}, "ground_state": {"method": "r²SCAN", "program": "dft", "energy_above_hull_meV_per_atom": 25, "magnetic_order": "none"}, "notes_on_the_results": {"notes": ["Electrons, whose edge lies at a point near k = (0.27, 0.13, −0.35): 0.37 mₑ at 5° from [10−1], 1.13 at 3° from [101] and 1.35 along b, with a harmonic mean of 0.70. Their density-of-states mass, with all bands and valleys, is 1.96 mₑ. At the edge's own wavevector, the next band lies 0.92 eV higher. Among the states within 0.1 eV of the edge, that vertical distance falls to about 0.63 eV.", "Holes, whose edge lies at Γ: 1.15 mₑ along b, 1.46 at 17° from [101] and 2.62 at 9° from [10−1], with a harmonic mean of 1.55. Their density-of-states mass, with all bands and valleys, is 2.70 mₑ. At the edge's own wavevector, the next band lies 0.46 eV lower. Among the states within 0.1 eV of the edge, that vertical distance falls to zero.", "With a gap under 0.1 eV the masses are unsure, since a slight error in the levels could close it, or change a light mass greatly.", "The remaining notes are on the crystal's structure and ground state.", "The crystal lies 25 meV per atom above another structure of this formula, in space group P6_3/mmc.", "In r²SCAN, a gap as narrow as this crystal's is often half the real one, or less."]}, "run_times": {"this_property": ["r²SCAN single point with band energies, 5 runs (8 atoms, 480 k-points): from 8 s (bands at 285 k-points) to 10 s (bands at 320 k-points) on 16 vCPUs (AMD EPYC), summing to 43 s.", "r²SCAN single point with band energies (8 atoms, 480 k-points, bands at 1 k-point): 12 s on 4 vCPUs (AMD EPYC).", "BoltzTraP2, band interpolation and Boltzmann transport (8 atoms, 4 bands, 665 irreducible k-points): 15 s on 4 vCPUs (AMD EPYC).", "Together these used 13 vCPU-minutes."]}}